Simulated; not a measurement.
{"formula": "Rh2FeSn", "space_group": "Fm-3m", "property": "magnetic ground state among collinear orders", "method": {"name": "r²SCAN", "program": "dft", "known_error": "On metals of V to Ni other than oxides and halides in our tests, it told rightly whether a magnet has a net moment or is an antiferromagnet in 82 of 96, made strong magnets' net moments 14% too large on average, and gave moments to 13 of 22 that have no magnetic order. Its competing phases and elements may have used any of our builds. Put on one zero, their energies agreed within 0.13 meV per atom in nine of ten, but about one magnetic run in fifty ended in another state."}, "notes": ["The moments are spins alone, and a site's is that within a sphere whose radius is about 0.4 of its atom's shortest bond.", "The values with spin–orbit coupling rest on a further run, with no atom moved and the spins started along c. All the others leave it out.", "r²SCAN puts the magnetic metals Cr, Fe and Co too low in energy beside many of their compounds, so one that has been made can seem unstable, most of all where that element is among its competing phases.", "Plain r²SCAN's moments in the antiferromagnetic metals that we tested were about right where the measured ones are large, but 1 to 2 μB too high where those are about 2 μB or less. Plain r²SCAN also gives moments, small or large, to many metals that have no magnetic order."], "caution": "Some of these results are doubtful; see the notes after them.", "values": {"magnetic_order": "antiferromagnetic", "kind_of_order_is_decided_in_this_method": true, "net_moment_μB_per_formula_unit": 0.0, "site_moments_μB": {"Rh": [0.32, -0.32], "Fe": [3.37, -3.37]}, "with_spin_orbit": {"sizes_of_spin_moments_μB": {"Rh": 0.31, "Fe": 3.36}}, "without_it_on_the_same_k_points": {"sizes_of_spin_moments_μB": {"Rh": 0.31, "Fe": 3.37}}, "list_of_orders": [{"order": "the ground state's order (spins opposed in half of the Fe–Fe pairs at 4.39 Å and all at 6.21 Å)", "energy_meV_per_magnetic_atom": -2.5}, {"order": "parallel spins", "energy_meV_per_magnetic_atom": 0}, {"order": "spins opposed in 2/3 of the Fe–Fe pairs at 4.39 Å and 1/3 at 6.21 Å", "energy_meV_per_magnetic_atom": 5.4}, {"order": "spins opposed in 1/4 of the Fe–Fe pairs at 4.39 Å and half at 6.21 Å", "energy_meV_per_magnetic_atom": 7.4}]}, "measured": ["Measured on Rh2FeSn (phase not stated): saturation moment per atom 0.925 μB (4 K, in 66 kOe)."], "structure": {"cell": {"a": 6.215}, "sites": [["Rh", "8c", 0.25, 0.25, 0.25], ["Fe", "4a", 0, 0, 0], ["Sn", "4b", 0.5, 0.5, 0.5]], "relaxed_in": "r²SCAN", "starting_structure": "a calculated one from the Materials Project"}, "ground_state": {"method": "r²SCAN", "program": "dft", "energy_above_hull_meV_per_atom": 53}, "notes_on_the_results": {"notes": ["By their coarse meshes of k-points, the list's energies can be several meV off.", "The crystal lies 53 meV per atom above another structure of this formula, one from the Materials Project in space group I4/mmm.", "Spins are opposed in half of the Fe–Fe pairs at 4.39 Å and in all at 6.22 Å. The spins form alternating (111) layers, 3.6 Å apart.", "This is the lowest state found from eight collinear starts. The list's distances and energies, per Fe, are from rougher runs with fewer k-points, on the structure relaxed from parallel spins. With the two compared states relaxed and with the full k-points, this state lies 13.4 meV per Fe below parallel spins. The list leaves out further states, from +9.9 up.", "In its magnetic order, a distortion strains the crystal by up to 1.0% and shifts atoms by up to 0.04 Å, which is averaged out in the structure that is given."]}}